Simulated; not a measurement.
{"formula": "La2CuZnAs2O2", "space_group": "P-4m2", "property": "lattice thermal conductivity", "of": {"temperature_K": 300}, "method": {"name": "the phonons' Boltzmann equation with three-phonon, four-phonon and isotope scattering but none by electrons, and wave-like tunnelling between branches, on forces from r²SCAN", "program": "The DFT code, phono3py 4.13 and FourPhonon 1.3, with our own scripts for the force constants", "known_error": "In our test on six metals, against the lattice's part in published calculations that have the electrons' scattering, three came within 15% and three were about 2 to 4 times too high, and four carbides and nitrides that we checked for their high values were 4 to 9 times too high."}, "notes": ["The crystal is taken as perfectly ordered, and any mixing of its elements on one kind of site, as in a solid solution, would usually lower the conductivity, and greatly if their masses differ widely.", "The conductivity is a mean over directions, for the perfect lattice as it is at 0 K, whether or not that survives to this temperature.", "The force constants were fitted to the forces in 140 randomly displaced supercells, without the long-range forces of Born charges, which need a gap.", "In r²SCAN the crystal has no gap, or one of under 0.1 eV. Heat that electrons carry, which is most of a good metal's, is left out, and so is their scattering of phonons. In our test, InAs, InSb and black phosphorus, whose calculated gaps are under 0.1 eV, came within 13% of their measured conductivities. Cu, TiC and θ-TaN came within 15% of the lattice's part in published calculations that have that scattering, but W was 4 times as high. Al was about 2 to 3.5 times as high as published even without it. TiN, HfN, TaC and NbC, which were checked for their high values, were 4 to 9 times as high as published lattice parts.", "The strongest bonds set the cubic forces' share, which says little of a loosely held atom.", "The carriers' medians are weighted by the heat that each mode carries, and that of the free path needn't be the product of the other two. These medians follow whichever modes still carry the heat, so more scattering can raise them.", "The carriers' speed along a direction is only its part that way, and the figures that name no direction are of the mean.", "Branches are counted from the lowest at each wavevector.", "The phonons' mesh has 1,183 wavevectors, and a listed mode's share of the heat is that of all its equivalent wavevectors together. The modes nearest Γ also stand for the longer waves that the mesh misses, so their shares, and those of the lowest frequencies, depend on the mesh.", "Tunnelling between branches is in the conductivity, and is left out of the shares of the heat and of the medians.", "The grains' walls are taken to scatter every phonon. The values by axis within one grain include tunnelling.", "The heat capacity and the diffusivity too are the vibrations' alone.", "The supercells' electrons are smeared by 0.2 eV, which weakens any anomaly that comes from the Fermi surface.", "Wavevectors q are in the reciprocal axes of the conventional cell.", "The remaining notes are on the crystal's structure and ground state.", "r²SCAN binds monovalent Cu in oxides too weakly against divalent Cu and the metal, by about 0.1 eV for each Cu atom in our test against measurement. So it makes Cu₂O unstable against CuO and Cu, though the real one is stable."], "values": {"conductivity_W_per_m_K": 4.9, "conductivity_by_axis_W_per_m_K": {"a": 6.4, "b": 6.4, "c": 1.8}, "isotopically_pure_conductivity_W_per_m_K": 4.9, "conductivity_in_100_nm_grains_W_per_m_K": 3.6, "conductivity_by_axis_within_one_100_nm_grain_W_per_m_K": {"a": 4.8, "b": 4.8, "c": 1.1}, "frequency_below_which_heat_is_carried_in_100_nm_grains_cm-1": {"50%": 79, "90%": 374}, "percent_of_heat_by_the_lowest_three_branches_in_100_nm_grains": 44, "lattice_thermal_diffusivity_mm2_per_s": 2.4, "isochoric_heat_capacity_MJ_per_m3_K": 2.03, "heat_carriers": {"median_free_path_nm": 16, "median_speed_km_per_s": 2.4, "median_lifetime_ps": 8.4, "percent_of_heat_capacity_that_carries_half_the_heat": 3.1}, "heat_carriers_along_the_best_direction": {"median_speed_km_per_s": 1.9, "median_lifetime_ps": 7.0, "percent_of_heat_capacity_that_carries_half_the_heat": 2.4}, "heat_carriers_along_the_worst_direction": {"median_speed_km_per_s": 1.6, "median_lifetime_ps": 23, "percent_of_heat_capacity_that_carries_half_the_heat": 0.24}, "frequency_below_which_heat_is_carried_cm-1": {"50%": 60, "90%": 361}, "percent_of_heat_by_frequency_cm-1": {"0 to 50": 41, "50 to 100": 27, "100 to 150": 7, "150 to 200": 2, "200 to 250": 0, "250 to 300": 1, "300 to 350": 9, "350 to 400": 8, "400 to 450": 3, "over 450": 2}, "percent_of_heat_by_branch": {"1": 15, "2": 19, "3": 22, "4": 4, "5": 6, "6": 3, "7 to 24": 31}, "modes_that_carry_the_most_heat": [{"branch": 3, "at": "q = (1/13, 0, 0)", "equivalent_wavevectors": 4, "frequency_cm-1": 30, "speed_km_per_s": 4.5, "lifetime_ps": 84, "percent_of_heat": 6.8}, {"branch": 3, "at": "q = (1/13, 0, 1/7)", "equivalent_wavevectors": 8, "frequency_cm-1": 36, "speed_km_per_s": 4.2, "lifetime_ps": 32, "percent_of_heat": 3.6}, {"branch": 2, "at": "q = (1/13, 1/13, 0)", "equivalent_wavevectors": 4, "frequency_cm-1": 25, "speed_km_per_s": 2.7, "lifetime_ps": 120, "percent_of_heat": 2.9}, {"branch": 3, "at": "q = (0, 0, 1/7)", "equivalent_wavevectors": 2, "frequency_cm-1": 19, "speed_km_per_s": 3.5, "lifetime_ps": 110, "percent_of_heat": 2.0}, {"branch": 2, "at": "q = (1/13, 1/13, 1/7)", "equivalent_wavevectors": 8, "frequency_cm-1": 28, "speed_km_per_s": 2.6, "lifetime_ps": 50, "percent_of_heat": 1.9}, {"branch": 1, "at": "q = (1/13, 0, 1/7)", "equivalent_wavevectors": 8, "frequency_cm-1": 16, "speed_km_per_s": 2.0, "lifetime_ps": 57, "percent_of_heat": 1.4}, {"branch": 2, "at": "q = (1/13, 0, 0)", "equivalent_wavevectors": 4, "frequency_cm-1": 17, "speed_km_per_s": 2.6, "lifetime_ps": 48, "percent_of_heat": 1.3}, {"branch": 2, "at": "q = (1/13, 0, 1/7)", "equivalent_wavevectors": 8, "frequency_cm-1": 21, "speed_km_per_s": 2.5, "lifetime_ps": 32, "percent_of_heat": 1.3}], "heat_capacity_weighted_anharmonic_linewidth_percent_of_frequency": 2.5, "cubic_forces_at_classical_thermal_displacements_percent_of_harmonic": 18, "four_phonon_percent_of_heat_carrying_phonons_scattering": 13, "tunnelling_percent_of_conductivity": 2}, "structure": {"cell": {"a": 4.04, "c": 9.112}, "sites": [["La", "2g", 0, 0.5, 0.364], ["Cu", "1a", 0, 0, 0], ["Zn", "1b", 0.5, 0.5, 0], ["As", "2g", 0, 0.5, 0.8365], ["O", "1c", 0.5, 0.5, 0.5], ["O", "1d", 0, 0, 0.5]], "relaxed_in": "r²SCAN", "starting_structure": "a calculated one from the Open Quantum Materials Database"}, "ground_state": {"method": "r²SCAN", "program": "dft", "energy_above_hull_meV_per_atom": 11, "magnetic_order": "none"}, "notes_on_the_results": {"notes": ["The conductivity would be 19% higher without four-phonon scattering, and 3% lower in the relaxation-time approximation.", "Our own correction for the longest sound waves, which phono3py's mesh samples poorly, gives 10% of the conductivity.", "By the fitted force constants, the lowest optical mode at Γ is 65 cm⁻¹, moving the atoms mostly perpendicular to c, with 43% of its kinetic energy on La, 23% on Cu, 18% on As and 14% on Zn; and the lowest mode of the waves that double the cell, at Z, is 39 cm⁻¹, moving the atoms mostly perpendicular to c, with 83% of its kinetic energy on La. Under 40 cm⁻¹ the fit can be off by tens of cm⁻¹, and can hide a weak instability. A mode can be low because its atoms are heavy, so these shares needn't show which atom is held most loosely.", "A separate calculation of its harmonic spectrum, by frozen waves, found no imaginary mode at its own wavevectors."]}, "run_times": {"this_property": ["Drawing of randomly displaced supercells: 1 s on 4 vCPUs (AMD EPYC).", "r²SCAN single point, 144 runs: from 11 s (24 atoms, 36 k-points) to 54 s (40 atoms, 4×4×4 k-mesh) on 16 vCPUs (AMD EPYC), summing to 57 min.", "phono3py and FourPhonon, phonon Boltzmann transport with three-phonon scattering and randomly sampled four-phonon processes, after a fit of force constants to given forces (8 atoms, 1,183 three-phonon q-points): 6.5 min on 16 vCPUs (AMD EPYC).", "Together these used 17 vCPU-hours."]}}